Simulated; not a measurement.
{"formula": "ScSbO4", "space_group": "C2/c", "property": "effective masses", "method": {"name": "r²SCAN without spin–orbit coupling or phonons, as the bare bands' conductivity masses, averaged over each edge's carriers at 300 K", "program": "The DFT code and BoltzTraP2 26.3.1", "known_error": "We have no test on bands as narrow as its holes', whose masses depend strongly on the functional, and whose real carriers often hop as small polarons, while in our tests the electrons' masses of 12 semiconductors were 8% off HSE06's."}, "notes": ["A carrier's mass is the harmonic mean over directions.", "The distance to the next band is the least at one k-point, among the states within 0.1 eV of the edge.", "Coordinates of k are in the reciprocal axes of the conventional cell.", "The remaining notes are on the crystal's structure and ground state.", "The gap in r²SCAN is typically 20 to 30% too narrow, by our tests."], "structure": {"cell": {"a": 6.744, "b": 10.662, "c": 4.924, "beta": 130.5}, "sites": [["Sc", "4e", 0, 0.1475, 0.25], ["Sb", "4e", 0, 0.5942, 0.25], ["O", "8f", 0.1733, 0.2884, 0.6696], ["O", "8f", 0.2387, 0.4642, 0.2571]], "relaxed_in": "r²SCAN", "starting_structure": "a calculated one from the Alexandria database"}, "values": {"electron_mass_mₑ": 0.49, "electron_masses_by_direction_mₑ": {"at 5° from c": 0.39, "along b": 0.46, "at 5° from the normal to the bc plane": 0.72}, "electron_density_of_states_mass_mₑ": 0.49, "effective_density_of_conduction_states_at_300_K_per_cm3": 8.5e+18, "conduction_bottom_at": "Γ", "distance_to_the_next_conduction_band_eV": 0.73, "hole_mass_mₑ": 3.9, "hole_masses_by_direction_mₑ": {"at 16° from c": 2.5, "along b": 5.1, "at 16° from the normal to the bc plane": 5.8}, "hole_density_of_states_mass_mₑ": 4.4, "effective_density_of_valence_states_at_300_K_per_cm3": 2.3e+20, "valence_top_at": "zone-boundary point k = (0, 1, 0)", "distance_to_the_next_valence_band_eV": 0.2}, "ground_state": {"method": "r²SCAN", "program": "dft", "energy_above_hull_meV_per_atom": 69, "magnetic_order": "none"}, "notes_on_the_results": {"notes": ["The remaining notes are on the crystal's structure and ground state.", "The crystal lies 69 meV per atom above another structure of this formula, one from OQMD in space group P2_1/c."]}, "run_times": {"this_property": ["r²SCAN single point with band energies, 5 runs (12 atoms, 75 k-points): from 7 s (bands at 124 k-points) to 18 s (bands at 320 k-points) on 16 vCPUs (Intel Xeon), summing to 55 s.", "BoltzTraP2, band interpolation and Boltzmann transport (12 atoms, 4 bands, 569 irreducible k-points): 10 s on 4 vCPUs (Intel Xeon).", "Together these used 15 vCPU-minutes."]}}